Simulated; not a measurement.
{"material": "amorphous Ni₅₀Ti₂₈N₂₂", "nominal_atomic_percent": {"N": 22.0, "Ni": 50.0, "Ti": 28.0}, "how_its_cells_were_made": "The learned potential PET-MAD-S 1.6 cooled 6 melts of about 100 atoms (starting temperature 2500 to 2800 K) at 55 to 61 K/ps, with its pressure corrected to DFT's, to 45% of their starting temperature, and then to 300 K in a few ps. VASP, in r²SCAN at one k-point, without spin, then relaxed each glass's atoms and volume at 0 K. Springs keep nitrogen atoms from pairing while a cell is hot, so a real melt might lose that nitrogen as gas. So fast a quench leaves more disorder than a real glass has, and the composition may really crystallise or unmix.", "caution": "Some of these results are doubtful; see the notes after them.", "cell": "Number 2 of 6. One cell's values scatter about the glass's.", "atoms_in_the_cell": {"N": 22, "Ni": 50, "Ti": 28}, "structure": {"method": "A learned potential's quench, relaxed in r²SCAN by VASP.", "cubic_cell_side_angstrom": 10.379, "positions_angstrom": {"N": [[8.89, 5.87, 2.33], [9.81, 0.99, 5.71], [5.98, 2.02, 8.91], [4.93, 2.53, 5.84], [5.08, 5.28, 8.03], [8.66, 3.23, 4.81], [4.46, 3.38, 0.46], [1.81, 2.21, 10.13], [3.52, 2.7, 8.12], [9.78, 3.09, 2.44], [7.84, 5.53, 9.67], [2.86, 5.63, 10.33], [7.38, 3.87, 7.22], [8.46, 2.62, 10.03], [1.1, 4.8, 8.22], [5.19, 6.05, 1.48], [0.36, 4.47, 0.33], [6.86, 3.93, 1.79], [2.6, 4.57, 2.54], [1.77, 0.61, 7.76], [9.96, 2.55, 7.93], [1.84, 2.89, 6.01]], "Ni": [[1.22, 0.99, 4.9], [5.51, 0.47, 6.05], [2.37, 7.27, 7.42], [6.41, 8.26, 6.99], [3.62, 9.77, 0.87], [8.48, 4.89, 5.77], [5.16, 10.27, 2.69], [6.77, 8.37, 2.81], [8.61, 7.24, 6.63], [2.91, 7.78, 5.05], [7.96, 0.51, 6.31], [8.4, 9.24, 8.15], [1.78, 9.52, 6.45], [0.84, 1.89, 2.7], [0.43, 5.27, 4.78], [3.14, 7.5, 9.95], [7.66, 8.71, 5.12], [9.99, 10.28, 1.53], [9.84, 7.39, 1.57], [4.47, 9.31, 9.2], [3.43, 8.57, 2.88], [1.62, 0.59, 0.62], [4.4, 1.86, 1.67], [7.6, 0.42, 1.92], [4.52, 1.84, 4.14], [2.77, 0.67, 2.8], [5.04, 4.25, 4.77], [1.25, 7.1, 3.28], [8.93, 7.06, 9.32], [8.07, 8.79, 0.76], [5.07, 6.56, 3.43], [10.16, 9.1, 9.9], [3.42, 10.15, 4.8], [8.9, 9.25, 3.21], [4.77, 7.15, 8.31], [1.5, 8.55, 1.16], [8.48, 0.56, 10.03], [2.1, 4.84, 6.47], [6.94, 0.34, 4.14], [5.22, 7.88, 1.01], [6.0, 10.13, 0.42], [6.68, 6.48, 5.19], [6.64, 8.15, 9.43], [2.86, 5.54, 4.2], [6.53, 2.29, 2.91], [9.88, 9.47, 5.52], [0.67, 7.47, 5.57], [0.17, 8.19, 7.78], [4.06, 9.0, 6.88], [10.35, 5.83, 7.17]], "Ti": [[9.05, 6.94, 4.04], [10.21, 2.98, 6.01], [1.03, 6.16, 9.66], [6.91, 2.65, 5.43], [5.3, 8.68, 4.71], [3.1, 6.46, 1.81], [2.43, 3.15, 4.1], [2.04, 9.45, 9.0], [5.23, 3.36, 7.58], [10.2, 2.48, 0.58], [10.2, 0.51, 7.67], [3.21, 1.45, 6.58], [4.68, 5.27, 10.03], [4.39, 6.19, 6.16], [6.67, 2.43, 0.4], [7.3, 6.02, 1.11], [4.98, 4.22, 2.33], [8.26, 4.13, 3.14], [7.03, 5.76, 7.86], [0.33, 4.89, 2.25], [9.45, 4.34, 9.04], [2.44, 3.83, 0.74], [9.12, 1.44, 3.84], [3.89, 1.69, 9.71], [1.03, 9.42, 3.49], [6.23, 0.09, 8.33], [7.9, 2.26, 8.17], [1.56, 2.87, 8.27]]}}, "density": {"method": "The volume that VASP's r²SCAN gave after the learned potential's quench.", "known_error": "Against 31 measured amorphous metals it was 3% high on average, and its root-mean-square error in a change was 9%.", "g_per_cm3": 6.81}, "resistivity": {"method": "Calculated by the Kubo–Greenwood formula, in r²SCAN without spin, by our plane-wave PAW DFT code, at 500 eV on a shifted 3×3×3 mesh. The formula's delta function is broadened to a half-width of 0.1 eV at 1/e of its height. The conductivity is averaged over the axes. The structure is VASP's relaxed one, with no thermal motion, so the temperature enters only by the Fermi function. Spin–orbit coupling, localisation beyond the cell, and a real sample's impurities, voids and surfaces are left out.", "known_error": "It narrowly missed our bar on 93 measured amorphous metals with under 40% of Mn, Fe and Co. It was about 10% low on average, and the root-mean-square error of the logarithm was 26% (32% among films), against 53% for one constant. By a split made afterwards, the 71 that are based on transition metals give 21% against 28%, with 83% of clearly different pairs in the right order, where our bar is 85%. All ten that measure over 300 µΩ cm came out at 0.4 to 0.7 of that. Only one of the 93 held nitrogen, and none was a boride or phosphide of an early transition metal.", "cautions": ["Some of these results are doubtful; see the notes after them."], "at_300_k_microohm_cm": 224.0, "at_other_broadenings_microohm_cm": {"0.05 eV": 225.0, "0.2 eV": 214.0, "0.4 eV": 197.0}, "notes_on_the_results": {"cautions": ["In this cell, the program found no broadening at which the conductivity is level at 300 K.", "The ten checked alloys that were calculated at over 200 µΩ cm came out at 0.5 to 1.4 of their measured values, and mostly too low."]}}, "density_of_states": {"method": "Our sums over the same levels, in r²SCAN without spin, by our plane-wave PAW DFT code, each broadened by exp(−x²/s²) with s = 0.15 eV, and counting both spins.", "known_error": "It wasn't checked against measurements. A measured Sommerfeld coefficient is larger than the bare one, by the electrons' coupling to vibrations and spins.", "at_the_fermi_level_per_ev_and_atom": 0.63}, "notes_on_the_results": {"caution": ["Some or all of this alloy's cells have partly unmixed, into domains about as wide as a cell. So the values can depend on the cell's size, and needn't be a uniform glass's."]}, "run_times": ["r²SCAN ground state and Kubo–Greenwood sums in our DFT code (100 atoms): 165 s on 16 vCPUs (AMD EPYC)."]}